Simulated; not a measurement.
{"formula": "AgCuIn2Te4", "space_group": "I-42m", "property": "Seebeck coefficient against doping and temperature", "of": {"carriers": "electrons"}, "method": {"name": "Boltzmann equation at a constant relaxation time, on HSE06's bands with spin–orbit coupling, as our own script fitted them to its levels and r²SCAN's", "program": "The DFT code and BoltzTraP2 26.3.1", "known_error": "In our tests on five undoped semimetals at 300 K, it had the wrong sign in two, and missed the measured coefficients by 8 to 79 μV/K, while it gave another, Fe₂VAl, a false gap of about 1 eV. In later tests with the DFT code on ScAs and WSi₂, whose bands overlap by over 1 eV, it had the right signs, and missed their small coefficients by up to 7 μV/K. In our tests on 16 doped crystals with gaps under 1 eV in r²SCAN, it missed 66 measured coefficients by 20 μV/K in the median, and nine in ten by under 70."}, "notes": ["BoltzTraP2 interpolated the bands from 128 k-points that symmetry leaves distinct, and misses further points near the edges by about 2 meV.", "The undoped values hang on the gap, and the coefficient above all on the assumption that electrons and holes have the same relaxation time. At 300 and 600 K they hold only for a perfect crystal, since a real one's defects can outnumber so few carriers. At 300 K the coefficient can be tens of μV/K off, since the sums count no state over 18 kT from the Fermi level.", "Each mass is that of one parabolic band with as many electrons and the same conductivity or Seebeck coefficient. Those are of the electrons alone, and count the undoped crystal's own among them.", "The values without an axis are for grains of all orientations side by side.", "While one sign of carrier conducts, the coefficient depends on how the relaxation time changes with energy, and not on its length. The second set of values has scattering in proportion to the density of states, which in doped crystals missed measurements by more, nearly always falling short, and sometimes had the wrong sign.", "Doping only moves the Fermi level in the static crystal's bands, which is crude at 10²¹ per cm³. Phonon drag and polarons are left out, and whether the crystal can be so doped or so heated isn't calculated.", "The remaining notes are on the crystal's structure and ground state.", "The ground state's two gaps alone don't show whether spin–orbit coupling has inverted the bands.", "r²SCAN+rVV10 puts Cu's and Ag's filled d levels too high, so such a compound's gap is typically 0.6 to 1.1 eV too narrow, and can close.", "With spin–orbit coupling a gap in r²SCAN+rVV10 is usually too narrow, unless the bands are inverted, so it needn't be nearer the real one than the gap without."], "caution": "Some of these results are doubtful; see the notes after them.", "structure": {"cell": {"a": 6.332, "c": 12.583}, "sites": [["Ag", "2a", 0, 0, 0], ["Cu", "2b", 0, 0, 0.5], ["In", "4d", 0, 0.5, 0.25], ["Te", "8i", 0.2365, 0.2365, 0.3855]], "relaxed_in": "r²SCAN+rVV10", "starting_structure": "a calculated one from the Alexandria database"}, "values": {"net_doping_per_cm3": [1e+18, 1e+19, 1e+20, 1e+21], "seebeck_coefficient_microvolt_per_K": {"300 K": [-173, -90, -49, null], "600 K": [-316, -182, -95, null], "900 K": [-324, -258, -135, null]}, "seebeck_coefficient_with_scattering_by_density_of_states_microvolt_per_K": {"300 K": [-109, 15, -16, null], "600 K": [-198, -40, -20, null], "900 K": [-246, -100, -26, null]}, "seebeck_coefficient_by_axis_microvolt_per_K": {"a": {"300 K": [-175, -92, -50, null], "600 K": [-319, -185, -96, null], "900 K": [-330, -261, -136, null]}, "c": {"300 K": [-171, -88, -48, null], "600 K": [-310, -176, -93, null], "900 K": [-312, -252, -133, null]}}, "conductivity_over_relaxation_time_1e18_per_ohm_m_s": {"300 K": [0.33, 2.3, 14, null], "600 K": [0.25, 2.0, 13, null], "900 K": [0.27, 1.7, 13, null]}, "conductivity_over_relaxation_time_by_axis_1e18_per_ohm_m_s": {"a": {"300 K": [0.32, 2.3, 14, null], "600 K": [0.25, 2.0, 14, null], "900 K": [0.28, 1.7, 13, null]}, "c": {"300 K": [0.33, 2.2, 12, null], "600 K": [0.24, 1.9, 12, null], "900 K": [0.26, 1.6, 12, null]}}, "undoped_seebeck_coefficient_microvolt_per_K": {"300 K": -609, "600 K": -307, "900 K": -212}, "undoped_seebeck_coefficient_with_scattering_by_density_of_states_microvolt_per_K": {"300 K": -865, "600 K": -430, "900 K": -287}, "undoped_seebeck_coefficient_by_axis_microvolt_per_K": {"a": {"300 K": -615, "600 K": -315, "900 K": -222}, "c": {"300 K": -599, "600 K": -292, "900 K": -192}}, "undoped_conductivity_over_relaxation_time_1e18_per_ohm_m_s": {"300 K": 3.7e-05, "600 K": 0.017, "900 K": 0.17}, "undoped_conductivity_over_relaxation_time_by_axis_1e18_per_ohm_m_s": {"a": {"300 K": 3.7e-05, "600 K": 0.017, "900 K": 0.17}, "c": {"300 K": 3.8e-05, "600 K": 0.017, "900 K": 0.17}}, "undoped_carriers_of_each_sign_per_cm3": {"300 K": 89000000000000.0, "600 K": 5.3e+16, "900 K": 7.2e+17}, "fermi_level_above_the_conduction_band_bottom_eV": {"300 K": [0.03, 0.16, 0.35, null], "600 K": [-0.03, 0.12, 0.33, null], "900 K": [-0.11, 0.05, 0.3, null]}, "conductivity_mass_in_electron_masses": {"300 K": [0.086, 0.12, 0.2, null], "600 K": [0.12, 0.14, 0.21, null], "900 K": [0.15, 0.17, 0.22, null]}, "seebeck_mass_in_electron_masses": {"300 K": [0.076, 0.15, 0.36, null], "600 K": [0.13, 0.19, 0.37, null], "900 K": [0.21, 0.25, 0.38, null]}, "highest_power_factor_over_relaxation_time_1e10_W_per_m_K2_s": {"300 K": 3.5, "600 K": 12, "900 K": 24}, "doping_at_that_power_factor_per_cm3": {"300 K": 5e+19, "600 K": 1e+20, "900 K": 2e+20}, "seebeck_coefficient_at_that_power_factor_microvolt_per_K": {"300 K": -67, "600 K": -87, "900 K": -102}, "with_a_coefficient_of_at_least_100_microvolt_per_K": {"highest_power_factor_over_relaxation_time_1e10_W_per_m_K2_s": {"300 K": 1.2, "600 K": 12}, "doping_at_that_power_factor_per_cm3": {"300 K": 4e+18, "600 K": 9e+19}, "seebeck_coefficient_at_that_power_factor_microvolt_per_K": {"300 K": -101, "600 K": -101}}, "gap_of_these_bands_eV": 0.52}, "ground_state": {"method": "r²SCAN+rVV10", "program": "dft", "energy_above_hull_meV_per_atom": 4, "magnetic_order": "none"}, "notes_on_the_results": {"notes": ["The bands are r²SCAN's, corrected by a fit to HSE06's own levels at 35 k-points. Near the edges the fit misses a point that is left out of it by about 4 meV, on average.", "The bands have a gap of 0.52 eV, against a gap of 0.09 eV in r²SCAN with spin–orbit coupling. HSE06 was made self-consistent on a thin k-mesh, which can widen a narrow gap by about 0.05 eV.", "Within 0.3 eV of their bottom, the conduction bands have minima at Γ (one valley) and at the zone-boundary point k = (0.5, 0.5, 0) (2 valleys, 0.19 eV higher). Here k is in the reciprocal axes of the conventional cell. Valleys with a barrier of under 15 meV between them count as one.", "The undoped crystal's own electrons and holes change the coefficient by 10 μV/K or more up to 10¹⁸ per cm³ at 900 K, and the second set's often at heavier doping and lower temperature too. Those values hang on the gap, and on giving electrons and holes the same relaxation time.", "A null Seebeck coefficient at one doping is where the Fermi level would lie over 0.5 eV beyond the gap, which wasn't calculated.", "The highest power factor is sought among the dopings of 10¹⁷ to 10²¹ per cm³ that give the coefficient the carriers' own sign, and leave the Fermi level within 0.5 eV of the gap. At 300 and 600 K its coefficient is under 100 μV/K in size, so the carriers' own conduction of heat would leave a poor thermoelectric."]}, "run_times": {"this_property": ["r²SCAN single point, 2 runs (8 atoms): 8 s (36 k-points) and 12 s (147 k-points) on 4 vCPUs (AMD EPYC).", "r²SCAN single point with band energies, 3 runs (8 atoms, 5×5×5 k-mesh): from 10 s (bands at 3 k-points) to 22 s (bands at 61 k-points) on 4 vCPUs (AMD EPYC), summing to 42 s.", "r²SCAN+SOC single point with band energies, 5 runs (8 atoms, 75 k-points): from 13 s (bands at 8 k-points) to 28 s (bands at 67 k-points) on 16 vCPUs (AMD EPYC), summing to 96 s.", "r²SCAN+SOC single point with band energies (8 atoms, 75 k-points, bands at 5 k-points): 27 s on 4 vCPUs (AMD EPYC).", "Gaussian-process model of a hybrid's correction to the bands, 3 runs: 1 s each on 4 vCPUs (AMD EPYC), summing to 3 s.", "HSE06+SOC single point with band energies, 2 runs (8 atoms, 16 k-points, light settings): 2.1 min (bands at 18 k-points) and 2.7 min (bands at 12 k-points) on 16 vCPUs (AMD EPYC).", "BoltzTraP2, band interpolation and Boltzmann transport (8 atoms, 10 bands, 128 irreducible k-points): 7 s on 4 vCPUs (AMD EPYC).", "BoltzTraP2, band interpolation and search for valleys (8 atoms, 10 bands, 128 irreducible k-points): 7 s on 4 vCPUs (AMD EPYC).", "Together these used 1.8 vCPU-hours."]}}